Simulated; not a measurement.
{"formula": "Y2CoSn4", "space_group": "Amm2", "property": "Mössbauer parameters", "of": {"nucleus": "119Sn"}, "method": {"name": "r²SCAN", "program": "dft", "known_error": "In our tests its isomer shifts missed 27 measured ones by 0.12 mm/s on average, and its splittings were typically a quarter off, and too large for tin(II)."}, "notes": ["The parameters are for atoms at rest. Velocities are for the γ ray of 23.87 keV. The splitting has the sign of eQVzz, for the excited level's tabulated quadrupole moment Q of −132 mb (Stone, IAEA, INDC(NDS)-0833, 2021). A site's number counts its element's sites in the structure's order.", "The hyperfine field rests on the calculated magnetic order, leaves out its orbital and dipolar parts, and isn't given as a value. At Sb in Pd₂MnSb it was 15% too large (Phys. Rev. C 13, OSTI 7362589).", "The isomer shift is against CaSnO₃ or SnO₂, from the density at the nucleus by a straight line that is fitted to the measured shifts of 27 sites. How well it ranks similar crystals hasn't been tested.", "Spin–orbit coupling is left out, which can move the gradients at and beside Sn. In our tests it moved some heavy elements' by next to nothing, and Bi's in Bi₂Se₃ by over half.", "The gradients are those of the magnetic state, whose order, uneven filling of the orbitals or slight distortion can give a site a gradient or an asymmetry that the structure's symmetry forbids.", "Where the asymmetry is near 1, the signs and Vzz's axis say little.", "The remaining notes are on the crystal's structure and ground state.", "r²SCAN puts the magnetic metals Cr, Fe and Co too low in energy beside many of their compounds, so one that has been made can seem unstable, most of all where that element is among its competing phases."], "caution": "The crystal's structure or ground state is in some doubt; see the notes after the results.", "values": {"sites": {"Sn1": {"isomer_shift_mm_per_s": 1.92, "quadrupole_splitting_mm_per_s": -2.0, "Vzz_1e21_V_per_m2": 24.2, "asymmetry": 0.0, "Vzz_axis": "along a", "contact_hyperfine_field_T": null}, "Sn2": {"isomer_shift_mm_per_s": 1.83, "quadrupole_splitting_mm_per_s": -0.62, "Vzz_1e21_V_per_m2": 7.5, "asymmetry": 0.14, "Vzz_axis": "along a", "contact_hyperfine_field_T": null}, "Sn3": {"isomer_shift_mm_per_s": 2.19, "quadrupole_splitting_mm_per_s": 1.51, "Vzz_1e21_V_per_m2": -16.2, "asymmetry": 0.9, "Vzz_axis": "along b", "contact_hyperfine_field_T": null}, "Sn4": {"isomer_shift_mm_per_s": 1.92, "quadrupole_splitting_mm_per_s": -2.14, "Vzz_1e21_V_per_m2": 25.7, "asymmetry": 0.09, "Vzz_axis": "along b", "contact_hyperfine_field_T": null}}, "mean_isomer_shift_mm_per_s": 1.96}, "structure": {"cell": {"a": 4.43, "b": 4.448, "c": 16.845}, "sites": [["Y", "2a", 0, 0, 0], ["Y", "2b", 0.5, 0, 0.2093], ["Co", "2a", 0, 0, 0.7963], ["Sn", "2a", 0, 0, 0.3622], ["Sn", "2a", 0, 0, 0.6519], ["Sn", "2b", 0.5, 0, 0.5368], ["Sn", "2b", 0.5, 0, 0.8614]], "relaxed_in": "r²SCAN", "starting_structure": "a guess, made by putting other elements into another crystal's structure, and relaxing or resizing it with learned potentials"}, "ground_state": {"method": "r²SCAN", "program": "dft", "energy_above_hull_meV_per_atom": 50, "magnetic_order": "antiferromagnetic", "kind_of_order_is_decided_in_this_method": false}, "notes_on_the_results": {"notes": ["At Sn1 the calculation gives a contact hyperfine field of size 1.5 T.", "At Sn2 the calculation gives a contact hyperfine field of size 0.6 T.", "At Sn3 the calculation gives a contact hyperfine field of zero.", "At Sn4 the calculation gives a contact hyperfine field of zero.", "By Löwdin's projections, Sn1's valence shell holds 1.39 s and 2.82 p electrons, of which the p orbital along the axis of Vzz holds 0.79 electrons, and the two across it 1.02 each on average; Sn3's valence shell holds 1.43 s and 2.78 p electrons, of which the p orbital along the axis of Vzz holds 1.09 electrons, and the two across it 0.84 each on average; Sn4's valence shell holds 1.39 s and 2.82 p electrons, of which the p orbital along the axis of Vzz holds 0.78 electrons, and the two across it 1.02 each on average. These counts move charge from anions to cations, so they compare only between sites with like neighbours, and to about 0.03 electron. In our tests such counts followed large changes of a gradient, but not always those of about 10%. In a few test crystals an s electron was worth about +3.6 mm/s of shift, and a p electron −0.4.", "The remaining notes are on the crystal's structure and ground state.", "The magnetic order is undecided, since the lowest states are too close to rank with confidence. Only some starts reach its moments, and DFT often gives such a metal moments that the real one lacks, so this one's may not be real."]}, "run_times": {"this_property": ["r²SCAN single point with electric field gradients, 2 runs (14 atoms, spin-polarised): 88 s (270 k-points) and 2.2 min (600 k-points) on 16 vCPUs (AMD EPYC).", "r²SCAN single point (14 atoms, 270 k-points, spin-polarised): 96 s on 16 vCPUs (AMD EPYC).", "Together these used 84 vCPU-minutes."]}}